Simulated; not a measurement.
{"formula": "Nb7P4", "space_group": "C2/m", "property": "surface energy and work function", "of": {"face": "(3 1 -3)", "termination": "NbP, with P at 0.10 Å beneath it as cut"}, "method": {"name": "r²SCAN on a slab", "program": "dft", "known_error": "In our r²SCAN tests, work functions were 0.2 eV too low on average and up to 0.7 (37 faces of 16 crystals), and five elements' mean surface energies within 21% of measurement; compounds' are untested."}, "notes": ["The surface stress is rough: in our test on one face of a metal, it went from 0.8 to 1.9 N/m with the mesh and the thickness.", "The cut breaks 33.9 Nb–Nb (2.86 to 3.50 Å) and 20.6 Nb–P (2.47 to 2.98 Å) bonds per nm², for the two new faces together.", "The slab is bare and stoichiometric. A learned potential (PET-OMat) chose its cut and starting positions, from which r²SCAN relaxed it. A reconstruction may have been missed, and no other thickness was tried."], "structure": {"cell": {"a": 14.994, "b": 3.451, "c": 13.877, "beta": 104.83}, "sites": [["Nb", "2a", 0, 0, 0], ["Nb", "2d", 0, 0.5, 0.5], ["Nb", "4i", 0.0035, 0, 0.6652], ["Nb", "4i", 0.175, 0, 0.5408], ["Nb", "4i", 0.1951, 0, 0.3119], ["Nb", "4i", 0.2096, 0, 0.8], ["Nb", "4i", 0.3375, 0, 0.0276], ["Nb", "4i", 0.4314, 0, 0.8276], ["P", "4i", 0.0641, 0, 0.8494], ["P", "4i", 0.1741, 0, 0.1123], ["P", "4i", 0.3694, 0, 0.3358], ["P", "4i", 0.3737, 0, 0.602]], "relaxed_in": "r²SCAN", "starting_structure": "a measured one from the Crystallography Open Database", "slab": {"atoms": 110, "thickness_A": 12.8, "surface_cell": {"a": 9.11, "b": 14.91, "gamma": 88.8}}}, "values": {"surface_energy_J_per_m2": 1.97, "work_function_eV": 4.11, "tensile_surface_stress_averaged_over_directions_N_per_m": 1.6, "outer_atoms_move_out_from_slab_middle_A": {"Nb": -0.13, "P": -0.02}}, "ground_state": {"method": "r²SCAN", "program": "dft", "energy_above_hull_meV_per_atom": 0, "magnetic_order": "none"}, "run_times": {"this_property": ["The learned potential PET-OMat, first guess at the structure, which DFT may not use (22 atoms): 10 s on 4 vCPUs (AMD EPYC).", "The learned potential PET-OMat, screening and relaxations of candidate slabs, 4 runs: from 11 s (at most 112 atoms) to 2.9 min (at most 112 atoms, 13 faces) on 16 vCPUs, summing to 5.1 min.", "r²SCAN relaxation in a fixed cell (110 atoms, 12 k-points, cell with vacuum, 7 steps): 3.0 min on 16 vCPUs (AMD EPYC).", "r²SCAN single point, 2 runs: 83 s (22 atoms, 624 k-points) and 2.7 min (110 atoms, 24 k-points, cell with vacuum) on 16 vCPUs (AMD EPYC).", "r²SCAN single point (22 atoms, 640 k-points): 5.0 min on 4 vCPUs (Intel Xeon Platinum 8488C).", "r²SCAN relaxation in a fixed cell, 3 runs (cell with vacuum): from 50 s (22 atoms, 55 k-points, 7 steps) to 2.5 min (132 atoms, 9 k-points, 6 steps) on 16 vCPUs (AMD EPYC), summing to 4.7 min.", "r²SCAN single point, 5 runs: from 45 s (22 atoms, 128 k-points, cell with vacuum) to 8.5 min (132 atoms, 16 k-points, cell with vacuum) on 16 vCPUs, summing to 13 min.", "Together these used 8.4 vCPU-hours.", "These runs were for 4 cuts of its faces together."]}}